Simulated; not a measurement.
{"step": "Mo(C6H6)(CO)3* → Mo(C6H6)(CO)2* + CO*", "covered_by": "CO*, 16 in the cell, or 9.1 a nm²", "abbreviations": {"C6H6": "benzene, C6H6"}, "face": "Mo(110)", "about": "Part of a network of reactions for the thermal atomic layer deposition of Mo on itself. The slab was cut from the crystal at rev-vdW-DF2's lattice (a = 3.149 Å), and is 6.7 Å thick, with its lowest 50% of atoms held. In rev-vdW-DF2's tests of this slab with Cl, CO and an adatom, a finer k-mesh than the energies' moved an energy of adsorption by up to 0.03 eV (1.5%), a wider cell (where the site was the same) by 0.02 eV (0.8%), and more held layers by 0.02 eV (0.9%), where the percentages are of those energies' mean size. ", "method": "Plane-wave PAW DFT in our DFT code. rev-vdW-DF2 made the structures and vibrations, from starts that learned potentials proposed, and r²SCAN+rVV10, optB88-vdW and RPBE are single points on those structures. optB88-vdW is close kin to rev-vdW-DF2, so their agreement shows little. RPBE has no dispersion, so it binds large fragments too weakly, to the slab and to each other. A star marks what is adsorbed. Energies are electronic, with no zero-point energy unless they say so. PET-MAD ran with D3 dispersion. The slab is Mo100, with its lowest 50 atoms held, in a cell of 1.75 nm² by 25 Å, with a dipole correction. Its k-mesh is 2×2 shifted for structures and 3×3 for energies, which are extrapolated from a Gaussian smearing of 0.2 eV. Each energy had a search for lower electronic states. rev-vdW-DF2's also tested for a magnet, and the other methods have spin only where it found one. In a bond or a structure the slab's atoms are marked (s) and the layer's (l), and z is from the slab's highest atom under the layer alone. Atoms count as bonded within 1.22 times the sum of their covalent radii plus 0.1 Å, and hollows of different stacking aren't told apart. Wavenumbers are with the slab held still, so by the reduced mass the stretch of a bond to one of its atoms is too low, by up to about half where that atom is much the lighter. The layer is held still too, so the stretch of a heavy atom's bond to one of its light atoms can be several times too low. The layer's copies are spectators, and whatever the equation names is added to them. Every structure has that same count, which stay whole on the slab but are arranged anew, and its energy is taken against the layer alone, as its own search arranged it, which needn't be the lowest way. What is added can squeeze the spectators into the rest of a small cell, which can cost more than on a wide face at this coverage. Only a metal atom that is added, bare or in a complex, may bond to spectators, and not if one of its ligands is their like. Any other bond to one counts as another species, and so as another step. Whether such a layer would form, or last at a process's temperature, isn't tested here. Each reactant and product is at its lowest found, in a cell of its own with the whole layer. But Mo(C6H6)(CO)3* was sought by landing the free molecule, so a lower form may lie behind a barrier. A path may pass through such a form, and the values still count from the given one.", "the_layer_alone_in_rev-vdW-DF2": {"copies_by_their_bonds": {"C to 1 Mo": 5, "C to 3 Mo": 4, "C to 2 Mo": 3, "C to 2 Mo; O to 1 Mo": 2, "C to 3 Mo; O to 1 Mo": 1, "C to 4 Mo; O to 2 Mo": 1}}, "search": "The learned potential PET-MAD began 18 scans and 40 guesses with the bonds half made, tried tops in 80 further arrangements of the spectators, and refined the lowest. DFT tried 1 of its lowest paths, and a lower one may exist. Moves between sites, of the spectators too, are taken to be faster than the step.", "known_errors": ["Against 15 barriers of small molecules on Ru, Rh, Ir and NiAl, derived from measurements (three are those of functionals that match molecular beams, one of them RPBE), the mean absolute error was 0.41 eV (46% of the mean size) in rev-vdW-DF2, 0.50 (55%) in r²SCAN+rVV10, 0.35 (39%) in optB88-vdW and 0.16 (18%) in RPBE. On average rev-vdW-DF2 put the 7 from the gas 0.56 eV (77%) too low, the 5 splittings on the surface 0.29 eV (31%) too low and the 3 recombinations 0.28 eV (22%) too high. In rev-vdW-DF2, 29 differences between them of over 0.2 eV (0.87 on average) were 58% off, and 86% had the right sign. So rev-vdW-DF2 missed our pass mark (0.2 eV and 25%, with differences under 50% off and 85% right in sign). RPBE met it. Trends between faces are barely tested. No measured case had a halogen, a precursor or a large ligand, or was on Mo or a silicide.", "In all 26 whole reactions that were checked against tabulated enthalpies (of metal halides, carbonyls and RuO₄), all four methods put the way from the gaseous precursor to the film too far uphill, by a mean 1.6 to 1.9 eV a molecule (47% to 57% of the mean size). Their spread doesn't show this error, and how it's shared among the steps is unknown.", "That check is of clean faces. Among spectators only two values were checked, water's binding among O on Ru and CO's barrier to burning among O on Rh (with 0.44 of a layer, against the measured 0.5), and the mean absolute error was 0.18 eV (20% of the mean size) in rev-vdW-DF2, 0.33 (37%) in r²SCAN+rVV10, 0.18 (21%) in optB88-vdW and 0.27 (30%) in RPBE. These are too few for a pass.", "A lower arrangement may exist. A fragment that is no step's reactant has seldom had such a start.", "Of 161 random states and tops on covered faces, a search twice as long from another seed found one lower by over 0.1 eV for 29 (18%), by 1.12 eV at most, and only a higher one for 25. It found one for 1 of the 2 that had none.", "In 14 random cases with no spin in the narrower cells, VASP's r²SCAN+rVV10 gave the saddles' heights over their two ends within 0.008 eV of this program's on average (1.0% of their mean size), and 0.04 eV at worst."], "outcome": "The top is a saddle that was converged on DFT's forces, with a negative curvature along its mode. DFT relaxations from its two sides gave the structures before and after it. Those could stop at 0.05 eV/Å, so either may be a shelf and no true minimum.", "top_above_the_reactants_eV": {"covered": {"rev-vdW-DF2": 1.77, "r²SCAN+rVV10": 1.84, "optB88-vdW": 1.93, "RPBE": 1.98, "range": "0.21 eV, 11% of their mean size (0.16 eV without RPBE)"}, "clean": {"rev-vdW-DF2": 0.48, "r²SCAN+rVV10": 0.48, "optB88-vdW": 0.49, "RPBE": 0.55}}, "top_above_the_free_molecule_eV": {"covered": {"rev-vdW-DF2": -3.01, "r²SCAN+rVV10": -3.5, "optB88-vdW": -2.74, "RPBE": 0.9, "range": "4.40 eV, 173% of their mean size (0.76 eV without RPBE)", "signs": "differ, but only by RPBE's"}, "clean": {"rev-vdW-DF2": -4.84, "r²SCAN+rVV10": -5.37, "optB88-vdW": -4.57, "RPBE": -2.12}}, "rise_of_the_top_from_the_clean_face_eV": {"rev-vdW-DF2": 1.83, "r²SCAN+rVV10": 1.88, "optB88-vdW": 1.83, "RPBE": 3.03, "range": "1.20 eV, 56% of their mean size (0.05 eV without RPBE)", "signs": "agree"}, "rates": {"about": "By transition-state theory, at kT/h over the highest in free energy of the top and the two sides, with no tunnelling, diffusion or count of equivalent paths. Where two fragments meet, a constant is per site, and is to be multiplied by both coverages. The adsorbate's atoms vibrate harmonically on a rigid slab, with imaginary modes and those under 50 cm⁻¹ raised to that, which understates the entropy of what is loosely bound. They leave out the layer's own vibrations and the entropy of its arrangements. The products apart have no energy here, so no rise to them is counted.", "°C": [200, 300, 400], "forward": {"rev-vdW-DF2_zero_point_change_to_the_top_eV": -0.04, "rev-vdW-DF2_prefactor_over_the_top_at_300_°C_per_s": "4.3e+13", "log10_rate_constant_per_s": {"rev-vdW-DF2": [-4.8, -1.5, 0.8], "r²SCAN+rVV10": [-5.6, -2.2, 0.2], "optB88-vdW": [-6.5, -2.9, -0.4], "RPBE": [-7.1, -3.4, -0.8], "range": [2.3, 1.9, 1.6], "range_without_RPBE": [1.7, 1.4, 1.2]}}, "from_the_gas": {"about": "Of an ideal gas that is trapped at every collision, and then either leaves or takes this step, on 15 sites a nm². It assumes a free way to where the path begins, which may be a ready hole in the layer, so the real chance may be orders of magnitude lower.", "collisions_per_site_and_s_at_10_Pa": [5000.0, 4600.0, 4200.0], "log10_chance_per_collision_if_the_way_in_is_free": {"rev-vdW-DF2": [0.0, 0.0, 0.0], "r²SCAN+rVV10": [0.0, 0.0, 0.0], "optB88-vdW": [0.0, 0.0, 0.0], "RPBE": [-17.3, -15.6, -14.4], "range": [17.3, 15.6, 14.4], "range_without_RPBE": [0.0, 0.0, 0.0]}}}, "in_rev-vdW-DF2": {"apart": {"Mo(C6H6)(CO)3*": "Mo to 3 Mo; C to 3 Mo (×3); O to 2 Mo (×2); O to 1 Mo"}, "along_the_path": {"before": {"eV_against_the_top_on_the_structures_mesh": -0.25, "parting_Mo1–O17_Å": 2.24, "bonded": "Mo to 3 Mo; C to 3 Mo (×3); O to 1 Mo (×2); O to 2 Mo"}, "top": {"eV_against_the_top_on_the_structures_mesh": 0.0, "parting_Mo1–O17_Å": 2.54, "bonded": "Mo to 3 Mo; C to 3 Mo (×3); O to 2 Mo (×2)"}, "after": {"eV_against_the_top_on_the_structures_mesh": -0.38, "parting_Mo1–O17_Å": 3.87, "bonded": "Mo to 3 Mo; C to 3 Mo (×3); O to 2 Mo (×2)"}}, "at_the_top": {"bonds_to_the_slab_Å": {"Mo1–Mo(s)": [2.9, 2.96, 2.97], "C14–Mo(s)": [2.17, 2.23, 2.31], "O15–Mo(s)": [2.1, 2.38], "C16–Mo(s)": [2.01, 2.27, 2.36], "C18–Mo(s)": [2.17, 2.31, 2.31], "O19–Mo(s)": [2.12, 2.34]}, "own_bonds_Å": {"Mo1–C2": 2.47, "Mo1–C4": 2.41, "C2–C4": 1.41, "Mo1–C6": 2.4, "C4–C6": 1.42, "Mo1–C8": 2.4, "C6–C8": 1.41, "Mo1–C10": 2.47, "C8–C10": 1.42, "Mo1–C12": 2.51, "C2–C12": 1.41, "C10–C12": 1.41, "Mo1–C14": 2.02, "C14–O15": 1.34, "Mo1–O17": 2.54, "C16–O17": 1.24, "Mo1–C18": 2.0, "C18–O19": 1.34}, "bader_charge_e": -1.9, "bader_charges_e": {"Mo1": 1.22, "C2": -0.08, "C4": -0.07, "C6": -0.07, "C8": -0.07, "C10": -0.08, "C12": -0.05, "C14": -0.2, "O15": -1.06, "C16": 0.17, "O17": -1.11, "C18": -0.17, "O19": -1.07}, "work_function_eV": {"the_layer_alone": 6.41, "with_it": 5.35}, "wavenumbers_cm-1": "111i 57 83 100 123 136 154 169 201 216 228 249 269 280 300 351 365 382 391 405 426 444 474 496 515 578 588 596 636 780 892 913 975 978 985 992 1012 1013 1021 1106 1139 1148 1154 1157 1331 1350 1439 1441 1447 1510 1516 3114 3119 3121 3135 3137 3146", "to_the_nearest_spectators_Å": ["H7–O(l) 2.31", "H3–O(l) 2.52", "O15–C(l) 2.72"], "structure_Å": "Mo1 0.00 0.00 2.25; C2 -1.26 -0.29 4.35; H3 -2.35 -0.29 4.41; C4 -0.57 -1.49 4.06; H5 -1.12 -2.42 3.91; C6 0.85 -1.49 3.94; H7 1.37 -2.41 3.70; C8 1.56 -0.29 4.06; H9 2.64 -0.28 3.91; C10 0.88 0.91 4.37; H11 1.43 1.85 4.46; C12 -0.52 0.90 4.54; H13 -1.05 1.83 4.74; C14 -0.05 -1.77 1.28; O15 0.42 -3.00 1.54; C16 -1.14 2.86 1.26; O17 -1.33 2.17 2.28; C18 1.68 0.56 1.31; O19 2.99 0.53 1.56; Mo(s) -1.52 -0.86 -0.13; Mo(s) 0.32 1.69 -0.17; Mo(s) 1.17 -0.85 -0.27; Mo(s) -0.65 -3.42 -0.22; Mo(s) 2.05 -3.44 -0.13; Mo(s) -2.43 1.69 -0.20; Mo(s) -0.65 4.22 -0.13; Mo(s) 2.98 1.71 -0.21; Mo(s) 3.90 -0.82 -0.12; O(l) 3.41 -2.37 2.62; O(l) -3.86 0.83 2.74; C(l) -0.74 -5.46 1.51"}}, "doubts": ["The barrier to getting through the layer from the gas has no estimate here, and may be what limits this step.", "Some of these results are doubtful; see the notes after them."], "notes_on_the_results": {"doubts": ["On PET-MAD 14 of 112 starts of Mo(C6H6)(CO)3* on the clean face broke up, so it may split as it lands. Its state is only the lowest that stayed whole."]}, "run_times": ["a search for a fragment's layers with the learned potential PET-MAD (166 atoms): 9,360 s on 16 vCPUs (AMD EPYC).", "anneals by molecular dynamics, and relaxations with a learned potential, and not DFT (132 atoms): 78 s on one shared H100.", "relaxations with a learned potential, and not DFT (132 atoms): 2 s on one shared H100.", "rev-vdW-DF2 relaxation of a slab in our DFT code, 4 runs (132 atoms): 332 to 587 s each on 16 vCPUs (AMD EPYC, Intel Xeon).", "rev-vdW-DF2 single point on a slab in our DFT code, with a search for lower electronic states, 3 runs (132 atoms): 94 to 720 s each on 16 vCPUs (AMD EPYC).", "a search for a fragment's poses with the learned potential PET-MAD (119 atoms): 2,247 s on 16 vCPUs (AMD EPYC).", "a search for a step's saddles with the learned potential PET-MAD, 2 runs (119 to 151 atoms): 1,753 to 3,508 s each on 16 vCPUs (AMD EPYC).", "a search for a fragment's poses among spectators with the learned potential PET-MAD (151 atoms): 1,855 s on 16 vCPUs (Intel Xeon).", "rev-vdW-DF2 search for a saddle and its ends in our DFT code, with the learned potential PET-MAD choosing the steps (151 atoms): 2,318 s on 16 vCPUs (AMD EPYC).", "r²SCAN+rVV10 single point on a slab in our DFT code, with a search for lower electronic states, 2 runs (132 to 151 atoms): 327 to 402 s each on 16 vCPUs (AMD EPYC).", "optB88-vdW single point on a slab in our DFT code, with a search for lower electronic states, 2 runs (132 to 151 atoms): 175 to 192 s each on 16 vCPUs (Intel Xeon).", "RPBE single point on a slab in our DFT code, with a search for lower electronic states, 2 runs (132 to 151 atoms): 113 to 133 s each on 16 vCPUs (AMD EPYC, Intel Xeon).", "a run of our DFT code that needed more memory (151 atoms): 292 s on 16 vCPUs (AMD EPYC).", "rev-vdW-DF2 single point on a slab in our DFT code, with a search for lower electronic states (151 atoms): 461 s on 32 vCPUs (AMD EPYC).", "rev-vdW-DF2 force constants of an adsorbate by finite differences in our DFT code, 4 runs (151 atoms): 1,173 to 3,908 s each on 16 vCPUs (AMD EPYC, Intel Xeon)."]}